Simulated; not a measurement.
{"formula": "PbFe3(CO3)4", "space_group": "C2", "property": "effective masses", "method": {"name": "r²SCAN+U without spin–orbit coupling or phonons, as the bare bands' conductivity masses, averaged over each edge's carriers at 300 K", "program": "The DFT code and BoltzTraP2 26.3.1"}, "notes": ["A carrier's mass is the harmonic mean over directions.", "The distance to the next band is the least at one k-point, among the states within 0.1 eV of the edge.", "A density-of-states mass is that of one band with both spins which would hold as many carriers.", "Spin–orbit coupling on its heavy atoms can change the masses markedly.", "The moments are held in their order, which a real crystal may have lost at 300 K. Another order, even of nearly the same energy, can halve or double a heavy mass.", "Values are capped at 50 mₑ. A heavier mass is only rough, and the interpolation's noise can make it far too light.", "These masses can depend strongly on the U, and with the same U two codes differed by a quarter in one of our tests. Real carriers in such a crystal may hop as small polarons, which are left out.", "Coordinates of k are in the reciprocal axes of the conventional cell.", "The remaining notes are on the crystal's structure and ground state.", "In our tests on oxides, the gap in r²SCAN with a U missed measured ones by 0.5 eV on average, and was about as often too wide as too narrow.", "With spin–orbit coupling a gap in r²SCAN+U is usually too narrow, so it needn't be nearer the real one than the gap without.", "r²SCAN+U can choose the wrong magnetic order, or give one to a crystal that really has none.", "With a U, an order of the d orbitals can distort a crystal far more than it really does."], "caution": "Some of these results are doubtful; see the notes after them.", "values": {"electron_mass_mₑ": 4.9, "electron_masses_by_direction_mₑ": {"at 8° from c": 3.8, "along b": 4.1, "at 8° from the normal to the bc plane": 9.3}, "electron_density_of_states_mass_mₑ": 5.1, "effective_density_of_conduction_states_at_300_K_per_cm3": 2.9e+20, "conduction_bottom_at": "near k = (0.14, 0.99, −0.4)", "distance_to_the_next_conduction_band_of_its_spin_eV": 0.0, "distance_to_the_conduction_bottom_of_the_other_spin_eV": 0.19, "hole_mass_mₑ": 30, "hole_masses_by_direction_mₑ": {"at 18° from a": 17, "at 18° from the normal to the ab plane": 33, "along b": "over 50"}, "hole_density_of_states_mass_mₑ": 8.7, "effective_density_of_valence_states_at_300_K_per_cm3": 6.5e+20, "valence_top_at": "zone-boundary point k = (0, 1, 0.5)", "distance_to_the_next_valence_band_of_its_spin_eV": 0.1, "distance_to_the_valence_top_of_the_other_spin_eV": 0.17}, "structure": {"cell": {"a": 7.772, "b": 9.877, "c": 6.131, "beta": 109.8}, "sites": [["Pb", "2a", 0, 0, 0], ["Fe", "2a", 0, 0.4683, 0], ["Fe", "4c", 0.2271, 0.7771, 0.547], ["C", "2b", 0, 0.0505, 0.5], ["C", "2b", 0, 0.5085, 0.5], ["C", "4c", 0.2294, 0.733, 0.0448], ["O", "2b", 0, 0.6388, 0.5], ["O", "2b", 0, 0.9191, 0.5], ["O", "4c", 0.0598, 0.4425, 0.3586], ["O", "4c", 0.086, 0.1135, 0.3862], ["O", "4c", 0.1875, 0.7956, 0.2025], ["O", "4c", 0.2095, 0.3026, 0.0924], ["O", "4c", 0.211, 0.605, 0.0192]], "relaxed_in": "r²SCAN+U (U = 2.5 eV on Fe)", "starting_structure": "a calculated one from the Alexandria database"}, "ground_state": {"method": "r²SCAN+U", "program": "dft", "energy_above_hull_meV_per_atom": 25, "magnetic_order": "ferrimagnetic", "kind_of_order_is_decided_in_this_method": false}, "notes_on_the_results": {"notes": ["Holes, whose edge lies at the zone-boundary point k = (0, 1, 0.5): 17.0 mₑ at 18° from a, 32.9 at 18° from the normal to the ab plane and 100 along b, with a harmonic mean of 30.2. Their density-of-states mass, that of one band with both spins which would hold as many carriers as all their valleys do, is 8.72 mₑ. At the edge's own wavevector, the next band of its spin lies 0.22 eV lower. Among the states within 0.1 eV of the edge, that vertical distance falls to about 0.10 eV. The other spin's edge lies about 0.17 eV lower.", "The remaining notes are on the crystal's structure and ground state.", "The crystal's relaxation began in space group R32 with 20 atoms in the primitive cell, and didn't keep that symmetry.", "The magnetic order is undecided, since the order that was lowest in rougher runs has no final run on this structure.", "The pattern of the opposed spins is in doubt, since the order that was lowest in rougher runs seems to lack a change of structure by which the ground state gained."], "on_the_method": {"known_error": "We have no test on magnets or on bands as narrow as its electrons' and holes', whose masses depend strongly on the functional and the U, and whose real carriers often hop as small polarons."}}, "run_times": {"this_property": ["r²SCAN+U single point with band energies, 6 runs (20 atoms, 192 k-points, spin-polarised): from 54 s (bands at 34 k-points) to 3.5 min (bands at 320 k-points) on 16 vCPUs (Intel Xeon), summing to 14 min.", "BoltzTraP2, band interpolation and Boltzmann transport (20 atoms, 9 bands, 432 irreducible k-points): 17 s on 4 vCPUs (AMD EPYC).", "Together these used 3.7 vCPU-hours."]}}